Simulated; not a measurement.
{"material": "amorphous SiO₂/largely crystalline HfO₂ with an oxide layer of 75% Te and 25% Dy", "family": "dipole layers between amorphous silica and largely crystalline hafnia", "design": {"dopant": "Te", "codopant": "Dy", "share": 25}, "added_cations_1e14_per_cm2": {"Dy": 1.81, "Te": 5.44}, "method": "Learned potentials made this structure. NEP89 quenched the two films, and PET-MAD relaxed them, and then, with every mass set to 25 u, melted the middle of the stack at 5000 K, held it at 3200 K for 4.5 ps, cooled it to 1400 K in 9 ps and then to 100 K, and relaxed it. r²SCAN in our DFT code at 500 eV (PAW, Γ point, dipole correction) then relaxed it for up to 12 steps, towards 0.12 eV/Å. Atoms tagged 0 stayed where the potentials put them, and those tagged 2 moved as one body. The undoped stacks' and crystalline oxides' values were calculated beforehand in our DFT code, with the same PAW files. A threshold shift is the vacuum step of a blank, which is the same stack with a layer of HfO₂, less this stack's. The learned potential is poor for open 4f shells, so it melted Y in place of Dy, and only the DFT relaxation tells the two apart. There Dy is trivalent, with its 4f electrons held in the core, so their levels are left out of the gap.", "check_against_measurements": "This method missed its check: for six elements, differences between mean shifts were 0.32 V off, where 0.25 was allowed and predicting no change gives 0.44. That supports a large change's direction, and not its size. The other quantities are unchecked. Measured with Dy alone, in other stacks: about −0.25 V from a 1 nm cap, of which an unknown share reached the interface (Van Elshocht et al., Journal of Vacuum Science and Technology B 27, 209, 2009). No measured shift was compared for Te.", "limits": "There is no silicon channel, gate metal or fixed charge, and the layer was put at the interface by hand. The potentials have no explicit long-range electrostatics. PET-MAD's energies favour large dipoles more than r²SCAN's do, so it probably exaggerates differences between layers. The slab's free faces can set its gap. The melt's height is fixed by an assumed volume for each oxide, which the added thickness mostly repeats.", "note": "This is one small glass. Its step scatters from glass to glass by 0.6 to 1.2 V, depending on the layer, so only the mean of many is a prediction. A state's shares are as our DFT code divides it among the atoms, and another division would give other shares.", "caution": "Some of these results are doubtful; see the notes after them.", "zero_of_the_shifts": "The blank only adds HfO₂ to HfO₂, which should shift nothing, yet its vacuum step lies 0.26 ± 0.05 V from that of the stack with no layer, for an unknown cause. So the zero of these shifts is unsure by about that much, and those from the blank were mostly more negative than the measured ones.", "threshold_shift_of_all_cells_V": {"mean": -0.775, "standard_error": 0.076, "cells": 127, "mean_from_the_stack_with_no_layer": -0.503}, "r2SCAN": {"vacuum_step_hafnia_less_silica_eV": -0.05, "slab_gap_eV": 3.581, "highest_filled_state_shares": {"O": 0.95, "Si": 0.0, "Hf": 0.04, "Te": 0.0, "Dy": 0.0}, "lowest_empty_state_shares": {"O": 0.47, "Si": 0.02, "Hf": 0.03, "Te": 0.47, "Dy": 0.02}, "threshold_shift_V": -0.717, "largest_force_left_eV_per_angstrom": 0.325, "dopants": {"Dy": {"effective_coordination_number": 6.29, "oxygen_bond_angstrom": 2.278, "share_of_its_oxygens_on_Si": 0.15, "share_of_its_oxygens_on_Hf": 0.77}, "Te": {"effective_coordination_number": 3.06, "oxygen_bond_angstrom": 1.899, "share_of_its_oxygens_on_Si": 0.28, "share_of_its_oxygens_on_Hf": 0.44}}, "Si_O_Si_bridges": 44, "oxygens_on_one_Si": 7, "O_O_bonds": 0}, "structure_from_the_learned_potentials": {"cell_angstrom": [10.5, 10.5, 30.0], "elements": "O Si Si O O Si Si O O Si O O O O O O Si Si O O O O O Si O O O O O Si O O Si Si Si O O O O O Si O Si O O Si O Si O O O O O O Si Si Si O Si O Si O O O O O Si Si Si O O O O O Hf O O O O O Hf O Hf O Hf O O O O Hf O O O O O Hf O Hf Hf O Hf O O Hf Hf O O O O Hf O O Hf O O Hf Hf O Hf Hf O Hf Hf O O O Hf O O O O Hf O Hf O O Hf Hf O O O O O O Te O O O O O O O Te Dy Te O Dy O O O O Te O Te Te O O", "tags": "10001001011011011111001100001111101001110010110010011001110010110010011122221221212122121122222112222121121211221221121211111121211221122211111111111111111111111111111", "positions_angstrom": [[8.406, 6.61, 18.694], [0.858, 0.258, 6.62], [0.683, 7.931, 6.272], [0.767, 7.976, 7.902], [8.03, 4.164, 13.196], [5.648, 7.048, 6.527], [1.409, 3.101, 6.685], [1.803, 7.146, 12.93], [6.904, 7.275, 5.475], [2.434, 0.382, 13.961], [5.906, 9.174, 14.405], [8.52, 2.298, 8.148], [8.804, 9.208, 14.784], [8.708, 2.734, 15.435], [2.857, 6.079, 7.992], [0.798, 7.74, 15.5], [2.538, 5.932, 12.165], [7.656, 2.933, 14.175], [8.607, 7.9, 11.084], [2.151, 8.413, 9.758], [10.346, 3.455, 6.427], [1.143, 9.414, 5.738], [1.555, 2.802, 10.8], [8.503, 9.317, 10.358], [4.306, 6.373, 5.871], [8.108, 4.556, 6.926], [7.948, 8.412, 7.559], [8.141, 2.042, 5.675], [8.412, 10.387, 11.548], [7.82, 2.746, 9.575], [9.297, 5.579, 11.598], [2.166, 5.92, 10.554], [5.155, 6.925, 11.325], [8.178, 8.204, 5.938], [7.217, 0.929, 11.837], [1.36, 10.481, 8.143], [1.685, 6.778, 5.744], [4.005, 3.437, 9.644], [7.033, 9.404, 9.579], [3.661, 3.407, 14.97], [8.206, 0.493, 6.228], [6.148, 6.028, 7.675], [9.184, 4.032, 12.049], [6.993, 0.261, 7.323], [2.224, 4.464, 12.755], [5.149, 9.59, 13.033], [1.627, 2.932, 8.272], [8.802, 3.104, 6.751], [9.975, 9.525, 9.676], [5.395, 8.51, 7.256], [6.852, 3.969, 9.177], [8.932, 3.208, 10.678], [4.418, 7.094, 9.882], [9.749, 0.4, 6.742], [2.838, 5.842, 6.398], [2.526, 3.138, 9.574], [8.174, 6.404, 10.762], [6.614, 6.215, 11.196], [6.639, 9.308, 7.991], [1.596, 1.596, 6.052], [1.512, 3.063, 12.404], [2.412, 4.269, 6.112], [5.799, 0.352, 12.281], [6.956, 1.685, 10.423], [9.667, 7.594, 5.749], [8.064, 9.692, 5.233], [2.856, 6.912, 9.438], [0.899, 9.18, 8.993], [7.376, 5.182, 8.243], [8.353, 6.068, 9.186], [10.446, 3.328, 12.787], [4.166, 6.066, 12.294], [4.56, 6.488, 22.955], [4.23, 8.238, 24.766], [3.081, 9.988, 24.34], [7.039, 4.738, 24.72], [8.624, 10.077, 19.09], [9.483, 8.241, 24.763], [7.081, 9.992, 22.76], [2.698, 0.777, 15.495], [0.418, 1.238, 23.234], [0.765, 8.234, 21.123], [5.674, 4.738, 23.242], [7.046, 5.07, 16.693], [3.084, 2.988, 24.338], [1.786, 4.744, 24.716], [1.077, 9.962, 13.759], [7.087, 6.482, 22.759], [3.182, 5.963, 15.676], [4.671, 1.194, 19.392], [4.557, 2.988, 22.947], [4.556, 9.991, 22.956], [9.809, 6.492, 22.95], [1.785, 1.238, 24.706], [9.482, 4.744, 24.767], [2.078, 9.984, 20.602], [3.181, 8.05, 20.464], [8.337, 6.489, 24.343], [5.672, 1.24, 23.245], [9.48, 1.234, 24.762], [8.336, 2.989, 24.348], [3.474, 10.089, 19.076], [1.832, 2.992, 22.754], [2.017, 2.927, 20.622], [4.618, 4.698, 19.341], [7.088, 2.989, 22.762], [3.289, 2.821, 18.816], [9.808, 2.992, 22.958], [0.687, 1.224, 21.099], [9.865, 1.19, 19.389], [9.802, 9.988, 22.945], [7.041, 8.238, 24.712], [9.919, 4.634, 19.284], [1.832, 9.986, 22.753], [1.836, 6.488, 22.754], [7.335, 3.002, 20.681], [7.168, 6.523, 20.608], [4.226, 1.243, 24.766], [4.74, 8.417, 19.229], [3.084, 6.487, 24.341], [3.212, 4.676, 20.775], [3.314, 2.366, 16.672], [1.951, 6.397, 20.619], [8.367, 8.161, 20.861], [0.557, 2.957, 19.211], [0.742, 10.104, 19.136], [0.423, 4.742, 23.239], [0.678, 4.695, 21.103], [1.789, 8.24, 24.71], [9.67, 1.049, 17.231], [8.48, 1.29, 20.929], [8.336, 9.988, 24.342], [7.038, 1.243, 24.721], [7.341, 9.993, 20.652], [3.216, 1.281, 20.885], [4.229, 4.734, 24.761], [0.422, 8.242, 23.235], [5.67, 8.24, 23.242], [4.086, 8.038, 17.296], [5.946, 1.254, 21.07], [5.907, 4.739, 21.09], [8.486, 2.891, 18.914], [3.62, 10.011, 13.304], [9.717, 4.836, 17.272], [10.458, 1.741, 15.724], [4.745, 4.162, 17.123], [2.09, 1.764, 13.143], [5.914, 3.048, 19.203], [7.012, 7.951, 16.699], [5.881, 8.271, 21.069], [8.421, 4.818, 20.663], [5.014, 1.471, 17.291], [0.318, 8.192, 13.804], [6.919, 2.868, 17.21], [2.526, 7.022, 17.107], [5.646, 6.475, 19.196], [9.91, 8.318, 19.37], [3.04, 5.919, 18.631], [6.286, 3.107, 14.978], [1.234, 2.837, 16.522], [0.539, 6.391, 19.182], [7.266, 9.53, 15.755], [7.764, 1.682, 13.162], [8.494, 6.242, 16.786], [4.815, 4.839, 15.328], [5.301, 8.37, 12.002], [5.983, 10.024, 19.127]]}, "structure_after_r2SCAN": {"cell_angstrom": [10.5, 10.5, 30.0], "elements": "O Si Si O O Si Si O O Si O O O O O O Si Si O O O O O Si O O O O O Si O O Si Si Si O O O O O Si O Si O O Si O Si O O O O O O Si Si Si O Si O Si O O O O O Si Si Si O O O O O Hf O O O O O Hf O Hf O Hf O O O O Hf O O O O O Hf O Hf Hf O Hf O O Hf Hf O O O O Hf O O Hf O O Hf Hf O Hf Hf O Hf Hf O O O Hf O O O O Hf O Hf O O Hf Hf O O O O O O Te O O O O O O O Te Dy Te O Dy O O O O Te O Te Te O O", "tags": "10001001011011011111001100001111101001110010110010011001110010110010011122221221212122121122222112222121121211221221121211111121211221122211111111111111111111111111111", "positions_angstrom": [[7.859, 6.257, 18.508], [0.858, 0.258, 6.62], [0.683, 7.931, 6.272], [0.767, 7.976, 7.902], [7.907, 3.983, 13.321], [5.648, 7.048, 6.527], [1.409, 3.101, 6.685], [1.689, 6.888, 12.894], [6.904, 7.275, 5.475], [2.17, 0.083, 13.81], [5.874, 9.623, 14.365], [8.52, 2.298, 8.148], [8.684, 8.994, 14.798], [8.285, 2.224, 15.37], [2.857, 6.079, 7.992], [0.762, 7.675, 15.42], [2.447, 5.707, 12.103], [7.326, 2.684, 14.109], [8.587, 7.828, 11.103], [2.123, 8.381, 9.772], [10.346, 3.455, 6.427], [1.143, 9.414, 5.738], [1.381, 2.626, 10.753], [8.49, 9.24, 10.357], [4.306, 6.373, 5.871], [8.108, 4.556, 6.926], [7.948, 8.412, 7.559], [8.141, 2.042, 5.675], [8.306, 10.36, 11.482], [7.746, 2.691, 9.549], [9.151, 5.444, 11.684], [2.09, 5.815, 10.489], [5.081, 6.769, 11.402], [8.178, 8.204, 5.938], [6.97, 0.78, 11.613], [1.36, 10.481, 8.143], [1.685, 6.778, 5.744], [3.926, 3.311, 9.806], [7.01, 9.308, 9.573], [3.313, 2.924, 14.856], [8.206, 0.493, 6.228], [6.148, 6.028, 7.675], [9.022, 3.892, 12.135], [6.993, 0.261, 7.323], [2.133, 4.225, 12.655], [5.034, 9.521, 12.985], [1.627, 2.932, 8.272], [8.802, 3.104, 6.751], [9.962, 9.479, 9.679], [5.395, 8.51, 7.256], [6.852, 3.969, 9.177], [8.76, 3.082, 10.757], [4.356, 7.074, 9.969], [9.749, 0.4, 6.742], [2.838, 5.842, 6.398], [2.451, 3.022, 9.632], [8.119, 6.329, 10.798], [6.555, 6.118, 11.178], [6.639, 9.308, 7.991], [1.596, 1.596, 6.052], [1.343, 2.849, 12.37], [2.412, 4.269, 6.112], [5.561, 0.071, 11.864], [6.816, 1.559, 10.196], [9.667, 7.594, 5.749], [8.064, 9.692, 5.233], [2.817, 6.873, 9.462], [0.899, 9.18, 8.993], [7.376, 5.182, 8.243], [8.349, 6.043, 9.21], [10.31, 3.184, 12.807], [4.071, 5.81, 12.238], [4.103, 5.913, 22.822], [3.773, 7.663, 24.633], [2.624, 9.413, 24.208], [6.582, 4.163, 24.587], [8.163, 9.516, 18.926], [9.026, 7.666, 24.631], [6.625, 9.417, 22.628], [2.219, 0.367, 15.388], [-0.039, 0.663, 23.101], [0.314, 7.655, 20.994], [5.218, 4.162, 23.109], [6.552, 4.684, 16.585], [2.628, 2.413, 24.205], [1.33, 4.169, 24.584], [0.902, 9.617, 13.366], [6.63, 5.907, 22.626], [2.629, 5.346, 15.645], [4.228, 0.63, 19.248], [4.101, 2.413, 22.814], [4.099, 9.416, 22.823], [9.352, 5.917, 22.818], [1.328, 0.663, 24.574], [9.025, 4.169, 24.634], [1.634, 9.412, 20.477], [2.714, 7.48, 20.325], [7.881, 5.914, 24.211], [5.216, 0.666, 23.112], [9.023, 0.659, 24.629], [7.879, 2.414, 24.216], [3.022, 9.53, 18.942], [1.375, 2.417, 22.621], [1.568, 2.356, 20.507], [4.152, 4.148, 19.259], [6.631, 2.414, 22.629], [2.838, 2.29, 18.692], [9.351, 2.417, 22.825], [0.24, 0.651, 20.962], [9.43, 0.609, 19.253], [9.345, 9.414, 22.812], [6.584, 7.663, 24.579], [9.478, 4.02, 19.142], [1.375, 9.41, 22.62], [1.38, 5.913, 22.621], [6.878, 2.425, 20.548], [6.702, 5.982, 20.479], [3.77, 0.668, 24.633], [4.273, 7.855, 19.097], [2.627, 5.912, 24.209], [2.753, 4.103, 20.693], [2.897, 1.929, 16.574], [1.474, 5.822, 20.499], [7.916, 7.615, 20.762], [0.122, 2.373, 19.072], [0.295, 9.516, 19.023], [-0.034, 4.168, 23.106], [0.211, 4.106, 20.965], [1.332, 7.665, 24.578], [9.431, 0.512, 17.092], [8.037, 0.721, 20.794], [7.879, 9.413, 24.21], [6.581, 0.668, 24.588], [6.888, 9.435, 20.511], [2.777, 0.72, 20.742], [3.772, 4.159, 24.628], [-0.035, 7.667, 23.103], [5.213, 7.665, 23.109], [3.584, 7.447, 17.174], [5.499, 0.691, 20.919], [5.458, 4.181, 20.966], [8.028, 2.288, 18.759], [3.485, 9.866, 13.228], [9.133, 4.325, 17.174], [10.103, 1.308, 15.6], [4.326, 3.67, 17.023], [1.843, 1.489, 13.034], [5.459, 2.509, 19.082], [6.615, 7.587, 16.281], [5.42, 7.718, 20.923], [7.945, 4.273, 20.444], [4.585, 0.995, 17.138], [0.181, 7.887, 13.72], [6.452, 2.429, 17.085], [2.02, 6.463, 17.034], [5.173, 5.914, 19.078], [9.455, 7.751, 19.27], [2.555, 5.353, 18.549], [5.916, 2.844, 14.84], [0.82, 2.467, 16.384], [0.036, 5.8, 19.072], [7.159, 9.295, 15.798], [7.328, 1.597, 12.941], [8.025, 5.799, 16.664], [4.371, 4.411, 15.253], [5.262, 8.072, 12.311], [5.528, 9.456, 18.978]]}, "notes_on_the_results": {"known_limit": "Where our DFT code holds a lanthanide's 4f shell in the core, it uses pslibrary's PAW files with an added f projector. That projector was set by agreement with VASP, so a repeat in VASP isn't wholly independent. "}, "run_times": ["melt and quench of 2 cells with the learned potential PET-MAD, 64 runs (167 atoms): 2,079 to 9,464 s each on 4 vCPUs (AMD EPYC, Intel Xeon).", "r²SCAN relaxation in our DFT code, 127 runs (167 atoms): 166 to 764 s each on 16 vCPUs (AMD EPYC, Intel Xeon).", "HSE06 single point in our DFT code, 4 runs (167 atoms): 463 to 773 s each on 16 vCPUs (AMD EPYC)."]}